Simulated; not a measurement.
{"formula": "La2(SeO3)3", "space_group": "Pnma", "property": "point defect", "of": {"defect": "Cl on O's site", "site": ["O", "4c", 0.1565, 0.25, 0.0682]}, "method": {"name": "HSE06 supercell at one k-point, with the atoms held where r²SCAN left them after a search in PBEsol, and corrected for its size", "program": "VASP 6.6.1, with our DFT code for the band gap and the permittivities, and pydefect 0.10.1 for the correction"}, "notes": ["Only the nearest neighbours are listed, so longer bonds may be left out.", "The remaining notes are on the crystal's structure and ground state.", "The gap in r²SCAN is typically 20 to 30% too narrow, by our tests."], "caution": "Some of these results are doubtful; see the notes after them.", "values": {"host_band_gap_eV": 5.05, "stable_charges": [1, 0, -1], "transition_levels": [{"charges": "+1/0", "above_valence_band_eV": 1.9, "below_conduction_band_eV": 3.15}, {"charges": "0/-1", "above_valence_band_eV": 2.67, "below_conduction_band_eV": 2.38}]}, "structure": {"cell": {"a": 8.476, "b": 14.327, "c": 7.1}, "sites": [["La", "8d", 0.1987, 0.0639, 0.1813], ["Se", "4c", 0.4572, 0.25, 0.408], ["Se", "8d", 0.0478, 0.1245, 0.68], ["O", "4c", 0.1565, 0.25, 0.0682], ["O", "8d", 0.0572, 0.6557, 0.7618], ["O", "8d", 0.0745, 0.0403, 0.8508], ["O", "8d", 0.1149, 0.575, 0.413], ["O", "8d", 0.2004, 0.0974, 0.534]], "relaxed_in": "r²SCAN", "starting_structure": "a measured one from the Crystallography Open Database"}, "ground_state": {"method": "r²SCAN", "program": "our DFT code", "energy_above_hull_meV_per_atom": 0, "magnetic_order": "none"}, "notes_on_the_results": {"notes": ["Charges from +1 to −1 were calculated, in a supercell of 112 atoms whose images lie 11.1 Å apart. There, at one mean-value k-point, away from Γ, VASP relaxed twelve defect structures with PBEsol, and then, with r²SCAN, the best at each charge that the defect held. A relaxation stops, often at its first step in the second functional, once it is predicted to gain under 4 meV more in the first or 8 meV in the second, and that gain is counted. One that runs out of steps may have up to 50 meV left. The size correction (after Kumagai and Oba) uses a static permittivity of 11.0 to 12.3 by axis. Of three sites it is on the one that is lowest at a charge of +1, by 0.56 and 0.76 eV in PBEsol. Its other charges were started only there, and on another site its levels may differ. Of the five sites that O has, only three were calculated.", "VASP then ran HSE06 on three of the defect's structures and on the perfect cell, with the atoms held. Those are the states that were stable in r²SCAN or might become so, and the hybrid hasn't tested any other charge. The valence-band top is the perfect cell's highest level, moved by r²SCAN's step from its k-point to the true top, and the gap of 5.1 eV is HSE06's by our DFT code.", "As the Fermi level rises through the gap, the defect's charge goes from +1 to 0, then −1. (+1/0) lies 1.90 eV above the valence-band top and 3.15 eV below the conduction-band bottom. (0/−1) lies 2.67 eV above the valence-band top and 2.38 eV below the conduction-band bottom.", "Counting from the valence-band top, the study from r²SCAN's energies, in the same gap, has (+1/0) at 1.78 eV; (0/−1) at 2.61 eV.", "At a charge of +1, it has 1 Se at 2.37 Å and 2 La at 3.16 Å, where O had 1 Se at 1.70 Å and 2 La at 2.81 Å, and lies 0.6 Å off the site. At a charge of 0, with one unpaired electron and 59% of the atoms' spin on one Se, it has 6 Se at 2.99 to 3.63 Å, 2 La at 3.05 Å and 8 O at 3.08 to 3.40 Å, where O had 2 Se at 1.70 to 3.51 Å, 6 O at 2.56 to 3.45 Å and 2 La at 2.81 Å, and lies 0.8 Å off the site. At a charge of −1, it has 2 La at 3.03 Å, 8 O at 3.07 to 3.42 Å and 6 Se at 3.19 to 3.66 Å, where O had 2 Se at 1.70 to 3.51 Å, 6 O at 2.56 to 3.45 Å and 2 La at 2.81 Å, and lies 0.9 Å off the site, and one Se atom has moved 0.8 Å away from the defect's site.", "Much of the conduction-band bottom lies on La, whose 4f levels r²SCAN misplaces, so the defect's levels are less sure than usual.", "HSE06 often makes so wide a gap too narrow, by a few tenths of an eV or, in the widest, by over 2 eV, so levels may lie further from one edge or both than is given, and one just inside the true gap may be missed.", "The remaining notes are on the crystal's structure and ground state.", "Learned potentials relaxed some other structures of this formula and put them higher, and DFT didn't calculate them, so one may still be lower."], "on_the_method": {"known_error": "Twenty donors' levels were 0.13 eV from measured ones on average, but the eight deeper than 0.1 eV were 0.3 off and the worst 1.2."}}, "run_times": {"this_property": ["Our DFT code, r²SCAN single point (56 atoms, 12 k-points): 23 s on 4 vCPUs (AMD EPYC).", "Our DFT code, HSE06 single point with band energies (56 atoms, 8 k-points, bands at 1 k-point): 6.2 min on 32 vCPUs (AMD EPYC).", "Our DFT code, r²SCAN single point with band energies (56 atoms, 24 k-points, bands at 4 k-points): 18 s on 16 vCPUs (AMD EPYC).", "Our DFT code, r²SCAN DFPT Γ-point phonons, permittivity and Born charges with their ground state (56 atoms, 12 k-points, further k-points of its own for the field's response): 3.9 min on 16 vCPUs (AMD EPYC).", "pydefect, finite-size charge corrections, 13 runs: 2 to 4 s each on 4 vCPUs (AMD EPYC), summing to 29 s.", "Its runs, timed or not, include those on the perfect crystal, and the semilocal search for the defect's structures."]}}